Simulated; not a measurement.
{"formula": "RhIrCuSn", "space_group": "F-43m", "property": "optical response and colour of a metal", "method": {"name": "r²SCAN", "program": "dft", "known_error": "In our tests on 21 metals, its reflectance near 633 nm missed the measured one by 4 percentage points in the median, but by 19 to 28 in copper, TiN and AuAl₂, and in an earlier test by 38 in VN."}, "notes": ["The spectrum is that of independent particles, without local fields or spin–orbit coupling. The free electrons' damping isn't calculated, but taken as 0.1 eV. The transitions between bands are smeared by 0.1 eV, and their lifetimes, which would smooth peaks and dips, are left out.", "A reflectance is a flat surface's at normal incidence, and the colour is that of its mirror reflection in daylight. They and ε are means over polarisations. The film is free-standing and has that mean ε, and the sunlight is AM1.5G. The sphere is far smaller than the wavelength, and a value for a range is a mean over photon energy.", "r²SCAN puts the filled d bands of Cu too high, so any transitions from them begin too low, in a true metal by some tenths of an eV.", "The lowest plasmon is taken as the first energy at which ε₁ rises through zero with an ε₂ under 2, or under 5 if that zero is sharp. The strongest peak of energy loss can lie far higher. Over 8 eV ε₁ often grazes zero, so the plasmon can be many eV wide, and another zero could have counted. Its energy hasn't been tested against measurement."], "values": {"unscreened_plasma_energy_of_free_electrons_eV": 5.41, "lowest_plasmon_eV": 19.01, "interband_onset_eV": null, "reflectance_percent": {"450 nm": 44, "550 nm": 52, "633 nm": 54, "650 nm": 55}, "permittivity_at_633_nm": {"ε1": -1.8, "ε2": 19}, "interband_ε2": {"0.5 eV": 15, "0.75 eV": 20, "1 eV": 25, "1.25 eV": 23, "1.5 eV": 24, "2 eV": 18, "3 eV": 12, "5 eV": 5.5}, "plasmonic_quality_−ε1/ε2_at_633_nm": 0.1, "colour_CIELAB": {"L*": 78, "a*": -2, "b*": 8, "C*": 8}, "sunlight_absorbed_by_an_opaque_piece_percent": 43, "daylight_through_a_10_nm_film_percent": 27, "absorption_of_a_small_sphere_in_water_um2_per_um3": {"400 to 700 nm": 18, "700 to 1350 nm": 5.8}, "mean_interband_ε2_from_800_to_2500_nm": 22}, "structure": {"cell": {"a": 6.175}, "sites": [["Rh", "4a", 0, 0, 0], ["Ir", "4b", 0.5, 0.5, 0.5], ["Cu", "4c", 0.25, 0.25, 0.25], ["Sn", "4d", 0.75, 0.75, 0.75]], "relaxed_in": "r²SCAN", "starting_structure": "a calculated one from the Alexandria database"}, "ground_state": {"method": "r²SCAN", "program": "dft", "energy_above_hull_meV_per_atom": 42, "magnetic_order": "none"}, "notes_on_the_results": {"notes": ["The mean ε₁ first rises through zero at 1.37 eV, but with an ε₂ of 24 that is too damped to count as a plasmon. The lowest zero that is sharp, or has little loss, is the plasmon at 19.01 eV.", "Up to 8 eV, the mean ε₂ of the transitions between bands has local peaks of 25 at 1.0 eV, 8.9 at 5.6 eV and 8.4 at 7.4 eV. It is already over 1 at 0.3 eV, the lowest energy that is looked at, so no onset is given. A clear window, in which it stays under 1 just above the plasmon, is looked for only where the plasmon lies under 5 eV.", "Between 0.5 and 5 eV, a small sphere of it in water absorbs with its most prominent peak at 4.44 eV, where its cross-section for each volume is 54 μm² per μm³ and ε is 0.34 + 6.5i. The sphere's plasmon needs ε₁ near −3.5 and a small ε₂."]}, "run_times": {"this_property": ["r²SCAN single point with independent-particle optics (4 atoms, 1,024 k-points, 63 bands, k·p interpolation between the k-points): 24 s on 4 vCPUs (AMD EPYC)."]}}